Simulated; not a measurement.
{"material": "amorphous SiO₂/largely crystalline HfO₂ with an oxide layer of 75% P and 25% Ba", "family": "dipole layers between amorphous silica and largely crystalline hafnia", "design": {"dopant": "P", "codopant": "Ba", "share": 25}, "added_cations_1e14_per_cm2": {"Ba": 1.81, "P": 5.44}, "method": "Learned potentials made this structure. NEP89 quenched the two films, and PET-MAD relaxed them, and then, with every mass set to 25 u, melted the middle of the stack at 5000 K, held it at 3200 K for 4.5 ps, cooled it to 1400 K in 9 ps and then to 100 K, and relaxed it. r²SCAN at 500 eV (PAW, Γ point, dipole correction) then relaxed it for up to 12 steps, towards 0.12 eV/Å. Atoms tagged 0 stayed where the potentials put them, and those tagged 2 moved as one body. The undoped stacks' and crystalline oxides' values were calculated beforehand in the DFT code, with the same PAW files. A threshold shift is the vacuum step of a blank, which is the same stack with a layer of HfO₂, less this stack's. In trials with P alone, no chain of bonds joined the silica to the hafnia in 3 of 16 cells. The shift of such a cell is that of two separate faces with the oxide between them, and not of a bonded gate stack.", "check_against_measurements": "This method missed its check: for six elements, differences between mean shifts were 0.32 V off, where 0.25 was allowed and predicting no change gives 0.44. That supports a large change's direction, and not its size. The other quantities are unchecked. No measured shift was compared for Ba. No measured shift was compared for P.", "limits": "There is no silicon channel, gate metal or fixed charge, and the layer was put at the interface by hand. The potentials have no explicit long-range electrostatics. PET-MAD's energies favour large dipoles more than r²SCAN's do, so it probably exaggerates differences between layers. The slab's free faces can set its gap. The melt's height is fixed by an assumed volume for each oxide, which the added thickness mostly repeats.", "note": "This is one small glass. Its step scatters from glass to glass by 0.6 to 1.2 V, depending on the layer, so only the mean of many is a prediction. A state's shares are as the DFT code divides it among the atoms, and another division would give other shares.", "zero_of_the_shifts": "The blank only adds HfO₂ to HfO₂, which should shift nothing, yet its vacuum step lies 0.26 ± 0.05 V from that of the stack with no layer, for an unknown cause. So the zero of these shifts is unsure by about that much, and those from the blank were mostly more negative than the measured ones.", "threshold_shift_of_all_cells_V": {"mean": -0.817, "standard_error": 0.097, "cells": 127, "mean_from_the_stack_with_no_layer": -0.553}, "r2SCAN": {"vacuum_step_hafnia_less_silica_eV": -0.194, "slab_gap_eV": 4.327, "highest_filled_state_shares": {"Si": 0.0, "O": 0.97, "Hf": 0.01, "P": 0.02, "Ba": 0.0}, "lowest_empty_state_shares": {"Si": 0.0, "O": 0.39, "Hf": 0.61, "P": 0.0, "Ba": 0.0}, "threshold_shift_V": -1.948, "largest_force_left_eV_per_angstrom": 0.067, "dopants": {"Ba": {"effective_coordination_number": 7.09, "oxygen_bond_angstrom": 2.791, "share_of_its_oxygens_on_Si": 0.0, "share_of_its_oxygens_on_Hf": 0.67}, "P": {"effective_coordination_number": 3.88, "oxygen_bond_angstrom": 1.535, "share_of_its_oxygens_on_Si": 0.17, "share_of_its_oxygens_on_Hf": 0.57}}, "Si_O_Si_bridges": 46, "oxygens_on_one_Si": 4, "O_O_bonds": 0}, "structure_from_the_learned_potentials": {"cell_angstrom": [10.5, 10.5, 30.0], "elements": "Si Si O O O Si O Si Si O O Si O O Si O O O O O O Si O O Si Si Si Si O O O Si O O O O Si O Si O O O O O Si O O O Si O O Si O Si O O Si O O O Si O Si O O O O O Si O Si O Hf O Hf O O O O O O O O O Hf Hf Hf Hf O O O O O O O Hf Hf Hf O O O O O Hf Hf O O O O Hf O Hf O O O Hf O Hf Hf O Hf O O Hf O O O O Hf Hf Hf O Hf O O O O O Hf O Hf O O O O O O O O O O O P P P P O O O O O Ba P Ba O O P O O", "tags": "1101001110111000010010110100001001100010000000110111110001011111001110111111111111212121212221121122212222212222121221221212122121211121211112221111111111111111111111111", "positions_angstrom": [[7.971, 5.429, 13.222], [5.739, 7.551, 9.452], [6.332, 1.3, 5.132], [2.57, 3.049, 13.99], [5.314, 8.679, 8.339], [4.929, 1.329, 5.985], [4.211, 1.577, 11.776], [7.46, 3.974, 10.451], [1.458, 9.099, 12.894], [9.841, 3.925, 6.859], [5.914, 3.382, 10.556], [9.619, 0.376, 12.07], [1.283, 3.192, 11.329], [1.359, 10.039, 5.378], [8.41, 9.022, 7.326], [3.289, 8.158, 5.559], [5.456, 6.79, 6.355], [7.434, 5.219, 11.62], [3.045, 9.826, 7.571], [9.927, 9.384, 6.897], [4.508, 6.619, 9.958], [8.284, 3.799, 7.32], [2.192, 1.119, 10.107], [0.278, 10.208, 13.0], [10.483, 0.13, 6.024], [10.056, 6.882, 11.834], [7.74, 1.018, 5.906], [6.879, 6.454, 7.049], [4.402, 2.863, 6.065], [0.426, 1.409, 6.894], [10.258, 1.082, 10.773], [3.821, 6.833, 6.338], [3.861, 0.31, 5.295], [6.479, 2.305, 12.907], [8.486, 3.936, 13.629], [8.003, 7.577, 6.721], [0.567, 2.962, 7.285], [3.082, 6.84, 7.816], [0.903, 2.082, 10.224], [7.867, 2.301, 6.893], [8.279, 9.181, 8.918], [9.19, 0.723, 5.152], [6.716, 6.516, 8.669], [3.444, 5.372, 5.711], [4.472, 10.071, 8.345], [1.948, 3.514, 6.711], [9.001, 1.386, 13.192], [4.296, 10.267, 9.943], [2.856, 9.693, 5.941], [9.117, 6.583, 13.122], [8.385, 2.882, 11.213], [3.463, 5.803, 9.003], [6.586, 8.228, 10.66], [8.06, 2.632, 12.788], [8.104, 3.951, 8.912], [0.556, 2.949, 8.903], [3.469, 4.04, 6.661], [0.858, 7.811, 12.135], [7.447, 10.14, 6.688], [5.572, 6.915, 16.264], [5.257, 2.792, 11.951], [2.691, 9.843, 12.11], [1.499, 4.779, 11.239], [0.055, 5.464, 11.277], [3.98, 4.497, 8.166], [5.157, 0.792, 7.519], [2.25, 5.316, 9.925], [8.475, 9.873, 11.538], [3.326, 0.442, 11.038], [7.414, 4.981, 6.625], [8.125, 8.724, 10.448], [9.193, 7.545, 10.659], [7.716, 7.169, 20.601], [0.782, 8.025, 19.14], [7.47, 1.773, 20.699], [4.01, 8.304, 19.226], [0.221, 10.489, 19.834], [9.272, 0.166, 16.895], [9.483, 8.009, 21.304], [3.568, 0.72, 16.234], [4.892, 4.192, 16.793], [9.351, 5.684, 20.191], [2.43, 9.662, 24.86], [6.226, 5.882, 19.885], [2.427, 2.978, 23.334], [2.608, 4.011, 19.2], [5.927, 8.227, 23.34], [9.818, 9.341, 18.432], [4.178, 6.823, 22.854], [5.898, 2.844, 21.321], [9.429, 9.658, 24.864], [7.677, 9.345, 23.047], [2.427, 1.602, 24.807], [2.216, 5.574, 20.433], [2.489, 2.87, 21.066], [4.18, 0.312, 24.432], [2.355, 9.389, 19.626], [9.355, 4.118, 18.878], [2.428, 6.852, 24.809], [0.678, 9.345, 23.044], [0.681, 6.824, 22.853], [5.994, 0.453, 20.459], [0.678, 4.095, 23.041], [5.928, 2.979, 23.334], [7.679, 0.311, 24.433], [2.425, 4.41, 24.861], [7.676, 6.825, 22.854], [4.046, 5.614, 18.714], [4.177, 1.574, 22.85], [7.678, 5.562, 24.433], [0.68, 1.573, 22.849], [9.428, 2.978, 23.334], [8.179, 8.371, 19.034], [5.929, 4.406, 24.863], [9.412, 2.486, 21.176], [4.177, 5.562, 24.435], [7.679, 1.574, 22.85], [3.887, 5.812, 16.558], [0.679, 5.561, 24.432], [9.428, 6.849, 24.807], [0.772, 1.68, 20.741], [4.178, 4.096, 23.046], [2.388, 8.016, 21.222], [9.428, 8.228, 23.338], [2.548, 0.375, 20.926], [4.181, 9.348, 23.043], [9.428, 1.598, 24.803], [5.928, 7.966, 21.225], [2.429, 8.228, 23.337], [4.333, 1.528, 20.686], [0.679, 0.312, 24.43], [7.504, 3.366, 19.29], [4.283, 6.857, 20.49], [0.316, 4.098, 15.466], [5.927, 9.656, 24.868], [3.544, 5.343, 14.62], [9.429, 4.408, 24.861], [0.597, 3.344, 19.405], [5.857, 4.378, 18.514], [9.228, 2.583, 17.408], [0.603, 6.794, 20.739], [5.929, 1.596, 24.801], [7.679, 4.096, 23.044], [5.925, 6.847, 24.809], [0.803, 6.498, 15.492], [7.288, 5.301, 17.091], [1.974, 5.008, 17.195], [7.002, 1.35, 16.943], [1.741, 8.632, 14.445], [7.033, 5.846, 14.514], [1.827, 10.364, 17.824], [4.434, 3.114, 19.336], [2.983, 0.899, 17.59], [1.399, 7.947, 15.844], [3.206, 4.31, 13.561], [8.38, 1.297, 17.515], [3.944, 0.498, 18.769], [7.963, 7.6, 16.146], [10.084, 5.442, 17.494], [2.724, 7.692, 16.515], [0.312, 8.686, 16.546], [0.8, 1.636, 15.381], [7.063, 6.431, 16.044], [5.958, 9.477, 17.691], [8.331, 0.766, 19.006], [2.366, 2.286, 17.849], [0.628, 5.186, 16.411], [2.338, 5.178, 12.564], [4.511, 4.038, 12.702]]}, "structure_after_r2SCAN": {"cell_angstrom": [10.5, 10.5, 30.0], "elements": "Si Si O O O Si O Si Si O O Si O O Si O O O O O O Si O O Si Si Si Si O O O Si O O O O Si O Si O O O O O Si O O O Si O O Si O Si O O Si O O O Si O Si O O O O O Si O Si O Hf O Hf O O O O O O O O O Hf Hf Hf Hf O O O O O O O Hf Hf Hf O O O O O Hf Hf O O O O Hf O Hf O O O Hf O Hf Hf O Hf O O Hf O O O O Hf Hf Hf O Hf O O O O O Hf O Hf O O O O O O O O O O O P P P P O O O O O Ba P Ba O O P O O", "tags": "1101001110111000010010110100001001100010000000110111110001011111001110111111111111212121212221121122212222212222121221221212122121211121211112221111111111111111111111111", "positions_angstrom": [[8.088, 5.521, 13.066], [5.744, 7.552, 9.456], [6.332, 1.3, 5.132], [2.978, 3.275, 13.998], [5.314, 8.679, 8.339], [4.929, 1.329, 5.985], [4.211, 1.725, 11.705], [7.515, 3.992, 10.428], [1.512, 9.194, 12.706], [9.841, 3.925, 6.859], [5.989, 3.394, 10.465], [9.571, 0.416, 12.04], [1.207, 3.191, 11.364], [1.359, 10.039, 5.378], [8.41, 9.022, 7.326], [3.289, 8.158, 5.559], [5.456, 6.79, 6.355], [7.542, 5.29, 11.492], [3.045, 9.826, 7.571], [9.927, 9.384, 6.897], [4.506, 6.629, 9.953], [8.284, 3.799, 7.32], [2.244, 1.249, 9.988], [0.231, 10.164, 12.882], [10.483, 0.13, 6.024], [10.186, 6.938, 11.73], [7.74, 1.018, 5.906], [6.879, 6.454, 7.049], [4.402, 2.863, 6.065], [0.426, 1.409, 6.894], [10.274, 1.061, 10.733], [3.821, 6.833, 6.338], [3.861, 0.31, 5.295], [6.468, 2.423, 12.877], [8.486, 4.03, 13.594], [8.003, 7.577, 6.721], [0.567, 2.962, 7.285], [3.082, 6.84, 7.816], [0.894, 2.096, 10.217], [7.867, 2.301, 6.893], [8.279, 9.181, 8.918], [9.19, 0.723, 5.152], [6.716, 6.516, 8.669], [3.444, 5.372, 5.711], [4.472, 10.071, 8.345], [1.948, 3.514, 6.711], [9.007, 1.44, 13.176], [4.355, 10.352, 9.917], [2.856, 9.693, 5.941], [9.341, 6.554, 13.04], [8.427, 2.915, 11.222], [3.477, 5.8, 9.001], [6.585, 8.228, 10.662], [8.065, 2.697, 12.799], [8.104, 3.951, 8.912], [0.556, 2.949, 8.903], [3.469, 4.04, 6.661], [1.013, 7.843, 11.985], [7.447, 10.14, 6.688], [5.826, 7.455, 15.856], [5.29, 2.909, 11.868], [2.688, 10.002, 11.942], [1.482, 4.768, 11.188], [0.09, 5.538, 11.055], [3.98, 4.497, 8.166], [5.157, 0.792, 7.519], [2.296, 5.22, 9.887], [8.363, 9.996, 11.497], [3.366, 0.591, 10.941], [7.414, 4.981, 6.625], [8.102, 8.783, 10.46], [9.239, 7.684, 10.683], [8.212, 7.568, 20.107], [1.264, 8.485, 18.643], [7.933, 2.184, 20.232], [4.535, 8.747, 18.68], [0.769, 10.953, 19.247], [9.602, 0.519, 16.451], [9.971, 8.53, 20.744], [4.453, 1.005, 15.798], [5.344, 4.66, 16.33], [9.863, 6.08, 19.827], [2.953, 10.174, 24.33], [6.7, 6.282, 19.469], [2.951, 3.49, 22.804], [3.117, 4.395, 18.705], [6.45, 8.739, 22.81], [10.198, 9.725, 18.028], [4.701, 7.335, 22.324], [6.406, 3.312, 20.799], [9.952, 10.17, 24.335], [8.2, 9.857, 22.517], [2.95, 2.114, 24.277], [2.57, 5.944, 19.881], [3.032, 3.302, 20.58], [4.703, 0.824, 23.902], [2.867, 9.831, 19.04], [9.893, 4.381, 18.711], [2.951, 7.364, 24.28], [1.201, 9.857, 22.514], [1.204, 7.336, 22.323], [6.483, 0.87, 20.065], [1.201, 4.607, 22.512], [6.451, 3.49, 22.805], [8.202, 0.823, 23.903], [2.949, 4.922, 24.331], [8.2, 7.337, 22.324], [4.524, 6.033, 18.279], [4.7, 2.086, 22.321], [8.202, 6.074, 23.903], [1.204, 2.085, 22.319], [9.951, 3.49, 22.804], [8.577, 8.699, 18.486], [6.452, 4.918, 24.334], [9.93, 3.036, 20.562], [4.701, 6.074, 23.905], [8.202, 2.086, 22.32], [4.254, 6.224, 16.181], [1.202, 6.073, 23.902], [9.952, 7.36, 24.277], [1.34, 2.065, 20.241], [4.702, 4.608, 22.516], [2.92, 8.468, 20.672], [9.951, 8.74, 22.808], [3.046, 0.794, 20.406], [4.704, 9.86, 22.513], [9.951, 2.11, 24.273], [6.447, 8.445, 20.7], [2.952, 8.74, 22.807], [4.834, 1.959, 20.186], [1.202, 0.824, 23.9], [7.98, 3.759, 18.807], [4.828, 7.361, 19.995], [0.666, 4.417, 15.09], [6.451, 10.168, 24.339], [3.79, 5.73, 14.27], [9.952, 4.92, 24.332], [1.218, 3.578, 18.842], [6.351, 4.812, 18.044], [9.793, 2.905, 17.092], [1.11, 7.259, 20.232], [6.452, 2.108, 24.272], [8.202, 4.608, 22.514], [6.448, 7.359, 24.28], [1.07, 6.818, 15.222], [7.63, 5.923, 16.688], [2.371, 5.331, 16.788], [7.471, 1.917, 16.559], [2.052, 8.863, 14.195], [7.093, 6.161, 14.175], [2.456, 10.782, 17.151], [4.945, 3.514, 18.826], [3.655, 1.299, 17.017], [1.679, 8.235, 15.591], [3.392, 4.557, 13.402], [8.833, 1.707, 17.124], [4.46, 0.908, 18.315], [8.176, 8.118, 15.464], [10.481, 5.672, 17.21], [2.982, 8.016, 16.297], [0.587, 9.045, 16.204], [1.118, 1.917, 15.185], [7.292, 6.939, 15.588], [6.427, 9.948, 17.002], [8.769, 1.098, 18.588], [3.037, 2.691, 17.167], [0.976, 5.461, 16.082], [2.286, 5.231, 12.5], [4.577, 4.284, 12.389]]}, "run_times": ["melt and quench of 2 cells with the learned potential PET-MAD, 64 runs (169 atoms): 2,009 to 7,471 s each on 4 vCPUs (AMD EPYC, Intel Xeon).", "r²SCAN relaxation, 128 runs (169 atoms): 152 to 1,384 s each on 16 vCPUs (AMD EPYC, Intel Xeon).", "HSE06 single point, 4 runs (169 atoms): 619 to 763 s each on 16 vCPUs (AMD EPYC)."]}